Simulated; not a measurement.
{"material": "amorphous Si₉₁B₉ oxynitride with 36% N", "family": "silicate glasses and oxynitrides", "design": {"base": "Si", "second": "B", "second_percent": 9, "third": null, "third_percent": 0, "fourth": null, "fourth_percent": 0, "nitrogen": 36}, "nominal_atomic_percent": {"B": 3.39, "N": 22.45, "O": 39.91, "Si": 34.25}, "method": "One cell of this glass, which learned potentials quenched from the melt and DFT then relaxed. One cell's values scatter about the glass's. Springs kept the hot anions from pairing. So fast a quench leaves more disorder than a real glass has, and the composition may really crystallise or unmix. VASP then calculated the cells in r²SCAN+rVV10 at one k-point, without spin. A cell counts as relaxed if no force is over 0.15 eV/Å. A learned potential proposes how the ions follow a strain or a field, and directions in which it slides are pinned. That can leave one cell's modulus a fifth too high. The moduli are Voigt's averages, an upper bound. Neighbours are counted within 1.32 times the cation's usual distance to its three nearest anions, and their means are over the cations. The mean bond length averages each kind of bond's median. The formation energy is from the elements' crystals and molecules, whose runs had their own cutoff and k-meshes, with no correction. The electrons' responses are plain r²SCAN's. The spectrum is of independent electrons on a finer mesh, with the empty bands raised by HSE06's shift. Tauc's line is fitted where α is 30,000 to 200,000 per cm, and no gap is given where it ends well below the cells' lowest transitions. The index is at 633 nm, from ε∞ in a finite field, with that spectrum's dispersion.", "check_against_measurements": {"summary": "Against measurements on dense films and bulk glasses of oxides and oxynitrides, this method's mean error, and its root-mean-square error in a change, were: density 1% low and 5% (45 cases); Young's modulus 18% low and 21% (29 cases); index 1% high and 3% (34 cases); dielectric constant κ 3% low and 37% (76 cases); Tauc gap 13% low and 23% (31 cases, and 1 with no value). Over amorphous materials of all sorts, they were 1% high and 2% for 50 bond lengths, and 1% high and 13% for 53 coordination numbers. No formation energy or thermal conductivity was compared.", "properties": {"density": {"bar": "met", "least_change_taken_as_resolved": "12%"}, "Young's modulus": {"bar": "missed, with an error in a change of 21% (23% among films), against a bar of 11% and 64% for predicting no change", "least_change_taken_as_resolved": "26%"}, "refractive index": {"bar": "missed, with an error in a change of 4.1% among films, against a bar of 3.5% and 19% for predicting no change", "least_change_taken_as_resolved": "7%"}, "dielectric constant κ": {"bar": "missed, with an error in a change of 37% (45% among films), against a bar of 15% and 90% for predicting no change", "least_change_taken_as_resolved": "57%"}, "Tauc gap": {"bar": "missed, with an error in a change of 23%, against a bar of 9% and 39% for predicting no change", "least_change_taken_as_resolved": "26%"}, "mean bond length": {"bar": "missed, with an error in a change of 2.7% among films, against a bar of 2% and 22% for predicting no change", "least_change_taken_as_resolved": "4%"}, "mean coordination number": {"bar": "missed, with an error in a change of 13% (15% among films), against a bar of 10% and 69% for predicting no change", "least_change_taken_as_resolved": "17%"}}}, "caution": "Some of these results are doubtful; see the notes after them.", "atoms_in_the_cell": {"B": 4, "N": 22, "O": 39, "Si": 33}, "density_g_per_cm3": 2.713, "youngs_modulus_gpa": 144.082, "mean_coordination": 3.892, "mean_bond_length_angstrom": 1.655, "formation_energy_ev_per_atom": -2.145, "static_dielectric_constant": 5.718, "refractive_index": 1.716, "tauc_gap_ev": 5.128, "bulk_modulus_gpa": 92.793, "shear_modulus_gpa": 58.041, "electronic_dielectric_constant": 2.888, "hse06_gap_between_levels_at_gamma_ev": 3.525, "failures": [], "structure_from_the_learned_potential": {"cubic_cell_side_angstrom": 10.535, "positions_angstrom": {"B": [[9.27, 6.558, 10.524], [4.491, 10.088, 2.442], [8.506, 7.97, 8.532], [8.316, 1.461, 0.475]], "N": [[7.206, 1.995, 1.288], [6.593, 4.755, 1.153], [1.376, 9.26, 4.962], [3.745, 9.156, 5.673], [10.357, 0.247, 8.768], [0.895, 8.861, 10.445], [7.907, 9.273, 8.58], [1.748, 7.915, 7.684], [9.006, 2.486, 10.174], [8.691, 5.312, 10.154], [6.645, 10.11, 5.071], [9.086, 8.359, 4.895], [9.252, 2.991, 5.171], [6.082, 0.399, 9.855], [2.069, 6.423, 10.128], [7.704, 1.33, 7.999], [4.454, 6.577, 1.134], [8.626, 10.533, 0.348], [4.881, 0.562, 1.792], [9.453, 0.222, 4.058], [6.866, 3.833, 8.896], [7.812, 5.711, 5.298]], "O": [[3.929, 9.202, 3.185], [4.93, 5.294, 5.148], [2.002, 7.523, 2.011], [4.672, 4.685, 7.583], [4.695, 2.519, 0.024], [2.522, 2.469, 1.357], [10.449, 8.852, 2.544], [3.268, 0.974, 4.834], [6.02, 6.373, 9.538], [0.256, 2.211, 2.819], [7.166, 3.604, 3.627], [8.948, 7.658, 9.802], [0.989, 5.241, 8.062], [2.603, 5.889, 6.135], [5.964, 7.651, 5.847], [2.255, 5.013, 1.815], [0.866, 2.413, 7.647], [0.528, 4.15, 10.5], [10.12, 6.714, 1.052], [6.681, 3.442, 6.218], [2.825, 3.917, 9.566], [8.715, 7.213, 7.443], [9.062, 3.883, 1.879], [5.134, 2.055, 7.798], [9.247, 3.549, 7.638], [2.003, 0.197, 2.897], [5.493, 9.957, 7.457], [6.059, 6.443, 3.294], [0.017, 6.333, 5.926], [3.783, 8.267, 9.68], [0.58, 0.831, 0.727], [0.84, 2.025, 5.34], [2.392, 1.322, 9.461], [2.09, 0.007, 7.316], [6.325, 8.517, 0.283], [3.155, 3.342, 6.11], [9.213, 10.422, 6.441], [2.404, 3.249, 3.753], [4.541, 4.219, 2.574]], "Si": [[10.247, 2.834, 6.574], [2.502, 2.326, 5.064], [8.999, 6.927, 5.836], [8.217, 2.793, 8.682], [6.178, 6.351, 4.928], [6.961, 5.118, 10.027], [6.038, 0.753, 8.179], [5.807, 3.529, 7.602], [8.828, 0.043, 7.968], [3.026, 3.766, 2.412], [2.773, 6.399, 1.163], [7.761, 3.962, 5.115], [1.56, 4.929, 9.538], [3.817, 4.84, 6.215], [10.052, 1.775, 4.187], [5.116, 7.504, 10.357], [7.242, 9.704, 10.135], [1.292, 0.973, 8.29], [2.87, 9.948, 4.283], [0.579, 7.982, 1.388], [10.334, 10.259, 10.382], [2.118, 7.986, 9.409], [5.472, 9.276, 5.933], [8.259, 9.937, 5.119], [7.467, 3.533, 2.033], [1.29, 6.391, 6.941], [5.709, 1.379, 0.654], [2.26, 9.133, 6.496], [3.136, 2.503, 10.238], [10.392, 9.24, 4.135], [1.339, 1.31, 2.019], [5.433, 5.545, 2.098], [9.515, 3.973, 0.322]]}}, "structure_relaxed_by_dft": {"cubic_cell_side_angstrom": 10.519, "positions_angstrom": {"B": [[9.267, 6.544, 10.509], [4.519, 10.11, 2.451], [8.481, 7.965, 8.513], [8.315, 1.458, 0.485]], "N": [[7.2, 1.988, 1.293], [6.595, 4.757, 1.156], [1.369, 9.229, 4.933], [3.729, 9.13, 5.654], [10.338, 0.239, 8.742], [0.906, 8.848, 10.427], [7.879, 9.263, 8.586], [1.735, 7.893, 7.665], [8.997, 2.481, 10.166], [8.687, 5.3, 10.148], [6.597, 10.09, 5.015], [9.055, 8.342, 4.857], [9.242, 3.001, 5.164], [6.062, 0.39, 9.868], [2.079, 6.412, 10.11], [7.683, 1.333, 8.001], [4.453, 6.572, 1.13], [8.623, 10.514, 0.359], [4.822, 0.662, 1.842], [9.425, 0.227, 4.05], [6.857, 3.834, 8.888], [7.795, 5.698, 5.294]], "O": [[3.961, 9.195, 3.166], [4.921, 5.285, 5.141], [2.008, 7.516, 2.017], [4.658, 4.686, 7.584], [4.699, 2.538, 0.025], [2.523, 2.46, 1.346], [10.432, 8.863, 2.521], [3.278, 0.955, 4.811], [6.032, 6.382, 9.522], [0.269, 2.203, 2.813], [7.133, 3.598, 3.629], [8.955, 7.641, 9.774], [0.959, 5.234, 8.057], [2.585, 5.862, 6.127], [5.955, 7.64, 5.85], [2.262, 4.999, 1.81], [0.876, 2.41, 7.643], [0.538, 4.147, 10.505], [10.117, 6.708, 1.056], [6.66, 3.427, 6.217], [2.815, 3.899, 9.534], [8.679, 7.221, 7.41], [9.051, 3.873, 1.894], [5.109, 2.051, 7.81], [9.237, 3.556, 7.638], [2.005, 0.179, 2.883], [5.493, 9.942, 7.439], [6.053, 6.444, 3.295], [0.008, 6.324, 5.902], [3.79, 8.257, 9.657], [0.592, 0.835, 0.712], [0.851, 2.022, 5.325], [2.409, 1.295, 9.444], [2.089, 0.0, 7.293], [6.32, 8.505, 0.32], [3.164, 3.321, 6.104], [9.149, 10.369, 6.425], [2.419, 3.231, 3.742], [4.545, 4.219, 2.577]], "Si": [[10.243, 2.857, 6.573], [2.515, 2.307, 5.054], [8.974, 6.918, 5.812], [8.212, 2.795, 8.678], [6.17, 6.343, 4.927], [6.962, 5.117, 10.014], [6.021, 0.747, 8.186], [5.793, 3.524, 7.605], [8.798, 0.042, 7.952], [3.035, 3.752, 2.403], [2.773, 6.39, 1.163], [7.738, 3.949, 5.114], [1.557, 4.921, 9.526], [3.81, 4.827, 6.209], [10.037, 1.78, 4.18], [5.117, 7.499, 10.346], [7.237, 9.688, 10.15], [1.294, 0.966, 8.275], [2.865, 9.916, 4.258], [0.589, 7.977, 1.383], [10.324, 10.242, 10.36], [2.119, 7.976, 9.39], [5.45, 9.263, 5.913], [8.213, 9.919, 5.085], [7.45, 3.526, 2.039], [1.27, 6.374, 6.929], [5.697, 1.386, 0.674], [2.245, 9.107, 6.475], [3.143, 2.49, 10.208], [10.361, 9.228, 4.114], [1.347, 1.303, 2.009], [5.434, 5.545, 2.096], [9.509, 3.959, 0.335]]}}, "notes_on_the_results": {"known_limit": "Over the 6 cells of amorphous Si₉₁B₉ oxynitride with 36% N, 4 of the 20 B atoms have only two neighbours. The learned potential's fast quench often leaves such atoms, so boron's coordination here, and the properties that depend on it, needn't be a real glass's."}, "run_times": ["melt and quench on the learned potential PET-MAD-S 1.6 (with VASP's single points, to correct its pressure), 5 runs (96 to 101 atoms): 5,287 to 7,762 s each on 4 vCPUs (AMD EPYC).", "r²SCAN+rVV10 relaxation in VASP, 6 runs (96 to 104 atoms): 228 to 397 s each on 16 vCPUs (AMD EPYC).", "r²SCAN response to a field in VASP, 4 runs (98 to 104 atoms): 939 to 1,449 s each on 16 vCPUs (AMD EPYC, Intel Xeon).", "r²SCAN+rVV10 force constants in VASP, 4 runs (98 to 104 atoms): 418 to 695 s each on 16 vCPUs (AMD EPYC, Intel Xeon).", "r²SCAN+rVV10 elastic constants in VASP, 6 runs (96 to 104 atoms): 793 to 1,205 s each on 16 vCPUs (AMD EPYC).", "HSE06 levels in VASP, 4 runs (98 to 104 atoms): 84 to 187 s each on 16 vCPUs (AMD EPYC).", "r²SCAN optical spectrum in VASP, 4 runs (98 to 104 atoms): 364 to 649 s each on 16 vCPUs (AMD EPYC).", "melt and quench on the learned potential PET-MAD-S 1.6 (104 atoms): 8,266 s on 4 vCPUs (AMD EPYC)."]}